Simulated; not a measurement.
{"material": "amorphous Nb₅₈Zr₃₀Ti₇Hf₅ oxide", "family": "optical oxide films and glasses", "design": {"base": "Nb", "second": "Zr", "second_percent": 30, "third": "Ti", "third_percent": 7, "fourth": "Hf", "fourth_percent": 5}, "nominal_atomic_percent": {"Hf": 1.52, "Nb": 17.63, "O": 69.6, "Ti": 2.13, "Zr": 9.12}, "method": "One cell of this glass, which learned potentials quenched from the melt and DFT then relaxed. One cell's values scatter about the glass's. Springs kept the hot anions from pairing. So fast a quench leaves more disorder than a real glass has, and the composition may really crystallise or unmix. VASP then calculated the cells in r²SCAN+rVV10 at one k-point, without spin. A cell counts as relaxed if no force is over 0.15 eV/Å. A learned potential proposes how the ions follow a strain or a field, and directions in which it slides are pinned. That can leave one cell's modulus a fifth too high. The moduli are Voigt's averages, an upper bound. Neighbours are counted within 1.32 times the cation's usual distance to its three nearest anions, and their means are over the cations. The mean bond length averages each kind of bond's median. The formation energy is from the elements' crystals and molecules, whose runs had their own cutoff and k-meshes, with no correction. The electrons' responses are plain r²SCAN's. The spectrum is of independent electrons on a finer mesh, with the empty bands raised by HSE06's shift. Tauc's line is fitted where α is 30,000 to 200,000 per cm, and no gap is given where it ends well below the cells' lowest transitions. The index is at 633 nm, from ε∞ in a finite field, with that spectrum's dispersion.", "check_against_measurements": {"summary": "Against measurements on dense films and bulk glasses of oxides and oxynitrides, this method's mean error, and its root-mean-square error in a change, were: density 1% low and 5% (45 cases); Young's modulus 18% low and 21% (29 cases); index 1% high and 3% (34 cases); dielectric constant κ 3% low and 37% (76 cases); Tauc gap 13% low and 23% (31 cases, and 1 with no value). Over amorphous materials of all sorts, they were 1% high and 2% for 50 bond lengths, and 1% high and 13% for 53 coordination numbers. No formation energy or thermal conductivity was compared.", "properties": {"density": {"bar": "met", "least_change_taken_as_resolved": "12%"}, "Young's modulus": {"bar": "missed, with an error in a change of 21% (23% among films), against a bar of 11% and 64% for predicting no change", "least_change_taken_as_resolved": "26%"}, "refractive index": {"bar": "missed, with an error in a change of 4.1% among films, against a bar of 3.5% and 19% for predicting no change", "least_change_taken_as_resolved": "7%"}, "dielectric constant κ": {"bar": "missed, with an error in a change of 37% (45% among films), against a bar of 15% and 90% for predicting no change", "least_change_taken_as_resolved": "57%"}, "Tauc gap": {"bar": "missed, with an error in a change of 23%, against a bar of 9% and 39% for predicting no change", "least_change_taken_as_resolved": "26%"}, "mean bond length": {"bar": "missed, with an error in a change of 2.7% among films, against a bar of 2% and 22% for predicting no change", "least_change_taken_as_resolved": "4%"}, "mean coordination number": {"bar": "missed, with an error in a change of 13% (15% among films), against a bar of 10% and 69% for predicting no change", "least_change_taken_as_resolved": "17%"}}}, "known_limit": "In the comparison with measurements, five of nine films with much La or Zr had a calculated κ of 1.6 to 1.8 times the measured one, though two of LaLuO₃ had a third too little. So a rise in κ that comes from adding either may not be real.", "atoms_in_the_cell": {"Hf": 2, "Nb": 18, "O": 71, "Ti": 2, "Zr": 9}, "density_g_per_cm3": 4.863, "youngs_modulus_gpa": 88.312, "mean_coordination": 5.968, "mean_bond_length_angstrom": 2.024, "formation_energy_ev_per_atom": -3.124, "bulk_modulus_gpa": 67.305, "shear_modulus_gpa": 34.462, "failures": [], "structure_from_the_learned_potential": {"cubic_cell_side_angstrom": 11.223, "positions_angstrom": {"Hf": [[7.689, 7.682, 5.683], [2.543, 6.074, 3.229]], "Nb": [[11.098, 7.652, 1.732], [3.752, 7.884, 0.898], [7.616, 4.464, 7.09], [3.515, 4.546, 11.178], [0.356, 4.254, 4.511], [4.131, 0.666, 7.586], [4.405, 0.786, 0.321], [4.13, 0.166, 4.32], [6.646, 1.976, 2.525], [1.942, 3.051, 7.21], [9.218, 10.511, 7.777], [6.915, 9.568, 10.477], [1.584, 6.531, 7.11], [1.391, 1.926, 0.437], [6.843, 1.242, 5.836], [5.917, 5.102, 3.901], [9.813, 2.748, 9.011], [0.515, 4.805, 10.213]], "O": [[11.167, 8.875, 0.296], [9.595, 7.464, 9.418], [10.912, 2.969, 10.6], [5.496, 8.033, 1.566], [9.406, 6.941, 1.703], [1.31, 9.632, 4.904], [10.396, 1.078, 8.589], [6.732, 5.635, 2.406], [8.004, 2.972, 1.633], [8.333, 9.196, 6.916], [5.262, 4.424, 10.697], [0.516, 7.967, 6.824], [6.416, 11.047, 4.672], [11.223, 1.546, 1.632], [5.829, 10.632, 0.5], [4.447, 0.829, 9.771], [5.5, 9.27, 9.292], [9.204, 3.546, 7.231], [5.471, 3.368, 3.42], [3.603, 2.477, 7.95], [3.231, 7.566, 7.41], [10.144, 3.575, 3.579], [10.866, 8.885, 3.015], [4.455, 9.505, 3.664], [2.64, 0.562, 1.064], [7.757, 9.175, 1.077], [10.52, 9.773, 9.104], [3.403, 2.67, 0.319], [0.597, 3.515, 8.357], [3.886, 10.372, 6.038], [7.161, 4.505, 8.89], [2.448, 0.769, 4.033], [1.973, 4.208, 3.593], [7.919, 5.433, 11.208], [3.648, 5.661, 1.534], [5.681, 7.943, 6.065], [4.641, 1.483, 5.622], [5.94, 0.492, 7.525], [8.045, 10.552, 9.432], [5.874, 2.135, 0.671], [7.241, 8.401, 3.737], [9.508, 7.482, 5.044], [10.355, 0.677, 4.24], [0.362, 6.397, 11.21], [7.969, 6.418, 7.501], [0.813, 6.338, 8.789], [8.394, 0.75, 6.743], [3.106, 10.49, 8.415], [7.207, 7.612, 10.375], [9.847, 4.883, 9.487], [0.202, 5.625, 5.789], [8.241, 2.34, 9.878], [3.523, 9.435, 11.208], [10.907, 10.642, 6.82], [3.727, 6.957, 10.483], [0.791, 2.748, 5.586], [1.84, 0.935, 7.007], [1.573, 8.923, 9.312], [2.496, 4.717, 6.635], [7.689, 2.162, 4.248], [6.484, 3.134, 6.454], [4.454, 6.227, 4.108], [2.467, 4.707, 9.655], [7.8, 0.427, 2.395], [1.339, 0.993, 10.057], [2.291, 7.129, 4.985], [2.185, 7.749, 2.004], [5.066, 0.673, 2.604], [1.441, 4.011, 0.592], [7.155, 5.512, 5.297], [0.457, 6.316, 3.245]], "Ti": [[0.022, 8.097, 9.885], [8.363, 6.232, 9.413]], "Zr": [[0.162, 7.902, 4.785], [7.112, 3.617, 10.952], [0.994, 10.86, 8.581], [9.609, 1.727, 2.853], [3.619, 8.613, 9.161], [3.975, 8.391, 5.419], [0.8, 0.226, 5.223], [6.502, 9.857, 2.694], [7.509, 7.105, 1.191]]}}, "structure_relaxed_by_dft": {"cubic_cell_side_angstrom": 11.171, "positions_angstrom": {"Hf": [[7.623, 7.751, 5.579], [2.613, 5.94, 3.273]], "Nb": [[11.023, 7.577, 1.799], [3.713, 7.889, 0.959], [7.587, 4.629, 7.03], [3.466, 4.448, 11.154], [0.303, 4.316, 4.473], [4.146, 0.726, 7.542], [4.321, 0.617, 0.271], [4.152, 0.241, 4.244], [6.603, 1.857, 2.375], [1.9, 3.063, 7.152], [9.113, 10.601, 7.632], [6.961, 9.418, 10.371], [1.574, 6.447, 7.225], [1.362, 1.867, 0.408], [6.769, 1.445, 5.684], [5.984, 4.744, 4.109], [9.779, 2.778, 8.881], [0.462, 4.804, 10.241]], "O": [[11.055, 8.802, 0.363], [9.413, 7.473, 9.697], [10.85, 2.941, 10.508], [5.441, 7.92, 1.68], [9.317, 6.898, 1.86], [1.558, 9.569, 5.004], [10.387, 1.112, 8.428], [6.71, 5.47, 2.613], [7.959, 2.869, 1.502], [8.176, 9.302, 6.818], [5.209, 4.372, 10.651], [0.658, 7.977, 6.892], [6.349, 0.019, 4.535], [11.144, 1.505, 1.579], [5.92, 10.517, 0.392], [4.377, 0.728, 9.659], [5.529, 9.233, 9.176], [9.112, 3.612, 7.129], [5.438, 3.08, 3.32], [3.558, 2.509, 7.935], [3.229, 7.5, 7.477], [10.091, 3.584, 3.529], [10.95, 8.843, 3.095], [4.395, 9.493, 3.686], [2.565, 0.49, 1.075], [7.721, 8.982, 1.037], [10.472, 9.709, 8.964], [3.397, 2.542, 0.262], [0.568, 3.609, 8.282], [3.984, 10.481, 6.002], [7.031, 4.497, 8.797], [2.465, 0.846, 3.968], [1.937, 4.113, 3.599], [7.841, 5.299, 0.06], [3.621, 5.598, 1.526], [5.594, 7.948, 5.934], [4.624, 1.609, 5.565], [5.974, 0.728, 7.461], [8.084, 10.476, 9.346], [5.851, 1.986, 0.544], [7.262, 8.421, 3.694], [9.537, 7.61, 5.171], [10.363, 0.635, 4.176], [0.321, 6.229, 0.22], [7.983, 6.472, 7.543], [0.694, 6.415, 8.895], [8.319, 0.889, 6.601], [3.09, 10.397, 8.246], [6.966, 7.412, 10.386], [9.745, 4.866, 9.469], [0.214, 5.653, 5.867], [8.187, 2.304, 9.666], [3.621, 9.515, 0.084], [10.823, 10.57, 6.688], [3.662, 7.005, 10.493], [0.732, 2.791, 5.571], [1.851, 0.96, 6.918], [1.599, 8.962, 9.446], [2.522, 4.721, 6.626], [7.755, 2.202, 4.103], [6.404, 3.47, 5.974], [4.443, 5.682, 4.233], [2.414, 4.766, 9.645], [7.82, 0.33, 2.351], [1.345, 0.965, 9.937], [2.379, 7.059, 4.98], [2.191, 7.673, 2.084], [5.032, 0.511, 2.421], [1.45, 3.9, 0.619], [7.273, 5.679, 5.28], [0.476, 6.219, 3.333]], "Ti": [[11.109, 8.192, 9.826], [8.237, 6.202, 9.472]], "Zr": [[0.25, 7.866, 4.856], [7.04, 3.501, 10.819], [1.008, 10.802, 8.478], [9.547, 1.704, 2.838], [3.615, 8.619, 9.154], [3.835, 8.489, 5.467], [0.859, 0.215, 5.159], [6.484, 9.803, 2.57], [7.412, 6.912, 1.3]]}}, "run_times": ["melt and quench on the learned potential PET-MAD-S 1.6 (with VASP's single points, to correct its pressure), 6 runs (99 to 102 atoms): 10,118 to 17,154 s each on 4 vCPUs (AMD EPYC).", "r²SCAN+rVV10 relaxation in VASP, 6 runs (99 to 102 atoms): 686 to 1,442 s each on 16 vCPUs (AMD EPYC, Intel Xeon).", "r²SCAN response to a field in VASP, 4 runs (99 to 102 atoms): 1,834 to 3,374 s each on 16 vCPUs (AMD EPYC, Intel Xeon).", "r²SCAN+rVV10 force constants in VASP, 4 runs (99 to 102 atoms): 685 to 3,382 s each on 16 vCPUs (AMD EPYC, Intel Xeon).", "r²SCAN+rVV10 elastic constants in VASP, 6 runs (99 to 102 atoms): 994 to 2,285 s each on 16 vCPUs (AMD EPYC, Intel Xeon).", "HSE06 levels in VASP, 4 runs (99 to 102 atoms): 248 to 470 s each on 16 vCPUs (AMD EPYC, Intel Xeon).", "r²SCAN optical spectrum in VASP, 4 runs (99 to 102 atoms): 975 to 1,398 s each on 16 vCPUs (AMD EPYC)."]}